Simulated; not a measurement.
{"formula": "TiFeSi", "space_group": "Pnma", "property": "electric field gradients and quadrupole couplings", "method": {"name": "r²SCAN", "program": "dft", "known_error": "In our tests on 74 crystals, none a known magnet or with a U, 83 quadrupole couplings lay typically 10% from the measured ones, but small ones can be far off, and in four salts with nearly degenerate d orbitals Fe's Mössbauer splittings were mostly 1.6 to 3 times too large."}, "notes": ["The gradients are for atoms at rest. Vzz is the tensor's principal value of largest size. A coupling is the size of eQVzz/h, for the isotope's tabulated quadrupole moment Q (Stone, IAEA, INDC(NDS)-0833, 2021).", "The gradients are those of the magnetic state, whose order, uneven filling of the orbitals or slight distortion can give a site a gradient or an asymmetry that the structure's symmetry forbids. Where it makes a site's atoms differ, the largest is given. An NQR line leaves out the hyperfine field of that order, which would split it.", "The remaining notes are on the crystal's structure and ground state.", "r²SCAN can give a metal moments that are too large, or that the real one lacks, and can choose the wrong order."], "caution": "Some of these results are doubtful; see the notes after them.", "structure": {"cell": {"a": 6.32, "b": 3.441, "c": 7.392}, "sites": [["Ti", "4c", -0.0392, 0.25, 0.1726], ["Fe", "4c", 0.3682, 0.25, 0.9389], ["Si", "4c", 0.243, 0.25, 0.6319]], "relaxed_in": "r²SCAN", "starting_structure": "a calculated one from the Alexandria database"}, "values": {"sites": {"Ti": {"Vzz_1e21_V_per_m2": 0.69, "asymmetry": 0.93, "Vzz_axis": "along a", "isotope": "49Ti", "quadrupole_coupling_size_MHz": 4.13, "highest_NQR_line_MHz": 0.802}, "Fe": {"Vzz_1e21_V_per_m2": 2.18, "asymmetry": 0.53}, "Si": {"Vzz_1e21_V_per_m2": -0.28, "asymmetry": 0.67}}}, "ground_state": {"method": "r²SCAN", "program": "dft", "energy_above_hull_meV_per_atom": 0, "magnetic_order": "ferromagnetic"}, "notes_on_the_results": {"notes": ["At Fe and Si, a coarser mesh of k-points may change the gradient by up to a quarter, or by 0.04 × 10²¹ V/m² where it is small.", "Where the asymmetry is near 1, Vzz's sign and axis say little.", "The remaining notes are on the crystal's structure and ground state.", "The crystal's relaxation moved far from the starting structure."]}, "run_times": {"this_property": ["r²SCAN single point with electric field gradients, 2 runs (12 atoms, spin-polarised): 34 s (540 k-points) and 60 s (1,092 k-points) on 16 vCPUs (AMD EPYC)."]}}